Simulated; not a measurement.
{"material": "amorphous SiO₂/largely crystalline HfO₂ with an oxide layer of V", "family": "dipole layers between amorphous silica and largely crystalline hafnia", "design": {"dopant": "V", "codopant": null, "share": 50}, "added_cations_1e14_per_cm2": {"V": 7.26}, "method": "Learned potentials made this structure. NEP89 quenched the two films, and PET-MAD relaxed them, and then, with every mass set to 25 u, melted the middle of the stack at 5000 K, held it at 3200 K for 4.5 ps, cooled it to 1400 K in 9 ps and then to 100 K, and relaxed it. r²SCAN at 500 eV (PAW, Γ point, dipole correction) then relaxed it for up to 12 steps, towards 0.12 eV/Å. Atoms tagged 0 stayed where the potentials put them, and those tagged 2 moved as one body. The undoped stacks' and crystalline oxides' values were calculated beforehand in the DFT code, with the same PAW files. A threshold shift is the vacuum step of a blank, which is the same stack with a layer of HfO₂, less this stack's.", "check_against_measurements": "This method missed its check: for six elements, differences between mean shifts were 0.32 V off, where 0.25 was allowed and predicting no change gives 0.44. That supports a large change's direction, and not its size. The other quantities are unchecked. No measured shift was compared for V.", "limits": "There is no silicon channel, gate metal or fixed charge, and the layer was put at the interface by hand. The potentials have no explicit long-range electrostatics. PET-MAD's energies favour large dipoles more than r²SCAN's do, so it probably exaggerates differences between layers. The slab's free faces can set its gap. The melt's height is fixed by an assumed volume for each oxide, which the added thickness mostly repeats.", "note": "This is one small glass. Its step scatters from glass to glass by 0.6 to 1.2 V, depending on the layer, so only the mean of many is a prediction. A state's shares are as the DFT code divides it among the atoms, and another division would give other shares.", "zero_of_the_shifts": "The blank only adds HfO₂ to HfO₂, which should shift nothing, yet its vacuum step lies 0.26 ± 0.05 V from that of the stack with no layer, for an unknown cause. So the zero of these shifts is unsure by about that much, and those from the blank were mostly more negative than the measured ones.", "threshold_shift_of_all_cells_V": {"mean": -0.254, "standard_error": 0.067, "cells": 125, "mean_from_the_stack_with_no_layer": 0.003}, "r2SCAN": {"vacuum_step_hafnia_less_silica_eV": -0.545, "slab_gap_eV": 1.233, "highest_filled_state_shares": {"O": 0.93, "Si": 0.0, "Hf": 0.06, "V": 0.0}, "lowest_empty_state_shares": {"O": 0.27, "Si": 0.0, "Hf": 0.01, "V": 0.72}, "threshold_shift_V": -1.284, "largest_force_left_eV_per_angstrom": 0.119, "dopants": {"V": {"effective_coordination_number": 3.75, "oxygen_bond_angstrom": 1.726, "share_of_its_oxygens_on_Si": 0.15, "share_of_its_oxygens_on_Hf": 0.48}}, "Si_O_Si_bridges": 46, "oxygens_on_one_Si": 4, "O_O_bonds": 0}, "structure_from_the_learned_potentials": {"cell_angstrom": [10.5, 10.5, 30.0], "elements": "O O Si O O Si O O O O Si Si O Si O O Si Si Si O Si O O O Si Si O O O O Si Si O O O O Si O O O O O Si O Si Si O Si O O O O Si O O O O O O O O Si O Si Si Si O O Si O O O O O Hf O O O O O O Hf Hf Hf Hf O Hf Hf O O O O O O O Hf O Hf O O O O O O Hf O Hf Hf O O Hf O Hf O O O O O Hf Hf Hf O O Hf O O O Hf O O O Hf Hf O O Hf O O O O Hf Hf O O V O O O O V O O O O O O O O O O V O O V V O O V V O O V", "tags": "1001110011011110011100101001010001101000000101000011000101100111111101012112212121111221111122222121122112221122212211111111222211122122121122221111111111111111111111111111", "positions_angstrom": [[1.751, 5.794, 11.544], [4.109, 6.675, 7.426], [1.584, 4.051, 7.949], [9.223, 9.428, 12.109], [7.01, 5.894, 11.103], [1.697, 4.23, 11.101], [2.352, 7.379, 5.673], [8.678, 5.124, 7.566], [3.603, 2.059, 9.949], [8.829, 3.513, 9.671], [1.629, 8.667, 6.394], [8.182, 5.68, 12.172], [0.659, 8.015, 13.211], [1.789, 8.735, 9.589], [6.926, 0.214, 12.057], [1.655, 8.47, 8.02], [7.398, 9.168, 8.482], [2.162, 7.943, 13.81], [8.312, 10.49, 11.293], [8.856, 8.214, 18.692], [3.836, 0.393, 6.251], [2.869, 3.189, 7.481], [3.205, 7.612, 12.621], [0.127, 3.354, 7.785], [3.071, 6.735, 11.3], [7.943, 5.652, 6.202], [7.91, 9.407, 5.382], [0.49, 8.432, 10.516], [6.96, 10.434, 7.562], [2.931, 7.698, 10.03], [5.672, 6.67, 7.846], [6.789, 10.482, 5.942], [5.194, 10.15, 5.701], [2.308, 10.263, 9.751], [2.588, 9.374, 14.406], [5.534, 3.272, 6.608], [10.194, 8.146, 11.914], [0.074, 8.82, 5.906], [6.182, 8.06, 8.542], [6.534, 6.389, 6.515], [7.602, 4.289, 5.33], [2.514, 9.981, 5.999], [3.943, 3.288, 6.252], [4.856, 10.356, 10.42], [9.007, 8.393, 6.108], [5.327, 0.235, 11.96], [3.984, 0.674, 7.857], [2.973, 6.073, 6.42], [8.116, 2.613, 7.233], [3.692, 1.853, 5.497], [5.016, 5.455, 14.713], [1.839, 4.304, 9.511], [9.042, 3.619, 8.081], [3.614, 4.779, 5.598], [7.008, 1.477, 5.297], [4.42, 5.939, 11.006], [8.846, 6.849, 5.556], [2.986, 3.607, 11.863], [0.384, 3.364, 11.44], [8.65, 8.45, 7.707], [5.913, 5.393, 8.814], [3.706, 0.537, 9.449], [9.026, 1.467, 11.26], [9.318, 3.06, 11.15], [4.229, 2.795, 11.241], [5.721, 5.224, 10.414], [9.347, 6.748, 11.84], [5.52, 3.67, 10.785], [7.038, 2.917, 6.067], [7.95, 9.789, 9.864], [1.665, 5.462, 7.171], [4.78, 1.724, 12.298], [0.454, 5.949, 24.697], [6.518, 7.559, 18.867], [2.49, 4.282, 20.584], [8.094, 7.69, 22.688], [5.374, 0.695, 22.883], [7.289, 6.996, 16.28], [8.139, 2.438, 24.642], [1.434, 9.515, 20.972], [0.449, 2.449, 24.702], [5.191, 9.371, 19.349], [2.406, 7.647, 20.538], [8.713, 3.491, 16.97], [5.127, 5.939, 19.344], [0.447, 9.452, 24.703], [6.846, 4.189, 24.269], [7.908, 7.607, 20.564], [6.33, 0.833, 18.959], [1.448, 2.48, 20.816], [9.241, 9.329, 21.03], [4.002, 7.729, 19.24], [8.094, 4.187, 22.684], [8.139, 9.435, 24.648], [5.374, 4.194, 22.879], [1.596, 7.7, 24.274], [0.124, 0.697, 22.886], [2.625, 0.691, 20.651], [2.844, 7.706, 22.687], [4.03, 2.335, 20.978], [2.447, 6.778, 14.924], [8.094, 0.686, 22.69], [5.374, 7.698, 22.881], [4.992, 8.13, 15.106], [5.26, 2.638, 19.348], [0.122, 7.699, 22.887], [4.258, 2.445, 23.169], [6.845, 7.69, 24.272], [5.31, 2.3, 17.229], [3.75, 0.493, 18.883], [1.594, 0.699, 24.277], [8.143, 5.934, 24.643], [9.51, 2.444, 23.171], [9.248, 2.454, 21.044], [5.698, 2.443, 24.697], [2.89, 9.451, 24.647], [6.454, 4.282, 18.936], [1.276, 3.83, 18.66], [7.864, 4.309, 20.565], [0.054, 9.467, 19.412], [10.476, 2.322, 19.402], [5.524, 0.4, 15.464], [4.04, 9.606, 21.044], [7.783, 0.72, 20.586], [2.845, 4.198, 22.683], [2.895, 5.95, 24.638], [2.892, 2.453, 24.645], [9.512, 5.944, 23.17], [9.108, 5.963, 20.977], [2.51, 1.581, 16.601], [3.976, 5.902, 21.042], [9.508, 9.446, 23.174], [6.843, 0.69, 24.274], [6.719, 9.425, 20.668], [5.701, 5.943, 24.693], [4.262, 5.946, 23.165], [1.706, 6.115, 17.395], [0.124, 4.194, 22.885], [1.458, 5.906, 20.665], [3.513, 9.673, 16.673], [1.599, 4.197, 24.272], [4.257, 9.447, 23.172], [5.696, 9.443, 24.7], [2.845, 0.704, 22.69], [1.308, 4.622, 17.097], [2.752, 4.259, 16.012], [9.007, 3.8, 18.872], [0.612, 10.07, 17.031], [1.238, 8.042, 18.968], [7.614, 8.374, 17.397], [10.203, 4.645, 16.358], [7.817, 1.583, 16.555], [6.739, 2.515, 20.774], [8.578, 4.1, 12.18], [6.248, 9.51, 17.43], [3.911, 4.226, 19.125], [10.157, 2.094, 17.165], [4.466, 6.096, 17.159], [1.264, 0.682, 19.051], [9.986, 0.68, 14.865], [4.337, 9.552, 14.855], [7.279, 4.386, 15.752], [9.172, 0.669, 19.138], [6.695, 5.813, 15.13], [2.451, 0.25, 17.431], [7.56, 6.049, 13.657], [8.569, 9.434, 16.468], [3.61, 5.751, 15.795], [6.234, 0.951, 16.921], [4.803, 9.802, 13.145], [6.611, 5.971, 20.797], [9.746, 0.447, 16.396]]}, "structure_after_r2SCAN": {"cell_angstrom": [10.5, 10.5, 30.0], "elements": "O O Si O O Si O O O O Si Si O Si O O Si Si Si O Si O O O Si Si O O O O Si Si O O O O Si O O O O O Si O Si Si O Si O O O O Si O O O O O O O O Si O Si Si Si O O Si O O O O O Hf O O O O O O Hf Hf Hf Hf O Hf Hf O O O O O O O Hf O Hf O O O O O O Hf O Hf Hf O O Hf O Hf O O O O O Hf Hf Hf O O Hf O O O Hf O O O Hf Hf O O Hf O O O O Hf Hf O O V O O O O V O O O O O O O O O O V O O V V O O V V O O V", "tags": "1001110011011110011100101001010001101000000101000011000101100111111101012112212121111221111122222121122112221122212211111111222211122122121122221111111111111111111111111111", "positions_angstrom": [[1.76, 5.779, 11.55], [4.109, 6.675, 7.426], [1.584, 4.051, 7.949], [9.216, 9.421, 12.089], [7.014, 5.859, 11.089], [1.7, 4.22, 11.099], [2.352, 7.379, 5.673], [8.678, 5.124, 7.566], [3.58, 2.041, 9.952], [8.826, 3.513, 9.67], [1.629, 8.667, 6.394], [8.17, 5.668, 12.175], [0.626, 7.988, 13.183], [1.788, 8.72, 9.59], [6.913, 0.186, 12.068], [1.655, 8.47, 8.02], [7.398, 9.168, 8.482], [2.118, 7.943, 13.794], [8.296, 10.486, 11.295], [8.608, 8.232, 18.723], [3.836, 0.393, 6.251], [2.869, 3.189, 7.481], [3.189, 7.616, 12.627], [0.127, 3.354, 7.785], [3.075, 6.728, 11.309], [7.943, 5.652, 6.202], [7.91, 9.407, 5.382], [0.478, 8.412, 10.496], [6.96, 10.434, 7.562], [2.926, 7.682, 10.033], [5.672, 6.67, 7.846], [6.789, 10.482, 5.942], [5.194, 10.15, 5.701], [2.306, 10.247, 9.756], [2.495, 9.392, 14.377], [5.534, 3.272, 6.608], [10.171, 8.13, 11.888], [0.074, 8.82, 5.906], [6.182, 8.06, 8.542], [6.534, 6.389, 6.515], [7.602, 4.289, 5.33], [2.514, 9.981, 5.999], [3.943, 3.288, 6.252], [4.847, 10.345, 10.428], [9.007, 8.393, 6.108], [5.311, 0.217, 11.974], [3.984, 0.674, 7.857], [2.973, 6.073, 6.42], [8.116, 2.613, 7.233], [3.692, 1.853, 5.497], [4.949, 5.512, 14.745], [1.849, 4.303, 9.509], [9.042, 3.619, 8.081], [3.614, 4.779, 5.598], [7.008, 1.477, 5.297], [4.432, 5.943, 11.025], [8.846, 6.849, 5.556], [2.983, 3.59, 11.864], [0.385, 3.35, 11.424], [8.65, 8.45, 7.707], [5.913, 5.393, 8.814], [3.703, 0.522, 9.451], [9.004, 1.467, 11.26], [9.314, 3.056, 11.149], [4.22, 2.777, 11.234], [5.715, 5.21, 10.41], [9.326, 6.734, 11.819], [5.5, 3.656, 10.762], [7.038, 2.917, 6.067], [7.942, 9.791, 9.862], [1.665, 5.462, 7.171], [4.78, 1.715, 12.291], [0.186, 5.973, 24.72], [6.278, 7.571, 18.859], [2.244, 4.29, 20.612], [7.826, 7.714, 22.711], [5.106, 0.719, 22.906], [7.131, 6.974, 16.286], [7.871, 2.462, 24.666], [1.19, 9.528, 20.981], [0.181, 2.473, 24.725], [4.933, 9.385, 19.364], [2.142, 7.631, 20.567], [8.615, 3.491, 16.944], [4.881, 5.962, 19.384], [0.179, 9.476, 24.726], [6.578, 4.213, 24.293], [7.658, 7.629, 20.598], [6.117, 0.874, 18.97], [1.192, 2.493, 20.838], [8.987, 9.352, 21.05], [3.748, 7.754, 19.267], [7.826, 4.211, 22.708], [7.87, 9.459, 24.672], [5.105, 4.218, 22.903], [1.328, 7.724, 24.297], [-0.144, 0.721, 22.909], [2.392, 0.708, 20.671], [2.576, 7.73, 22.71], [3.773, 2.358, 20.989], [2.362, 6.778, 14.913], [7.826, 0.71, 22.713], [5.105, 7.722, 22.905], [4.851, 8.186, 15.181], [5.031, 2.672, 19.379], [-0.146, 7.723, 22.91], [3.99, 2.469, 23.192], [6.577, 7.714, 24.296], [5.132, 2.354, 17.258], [3.526, 0.51, 18.884], [1.326, 0.723, 24.3], [7.875, 5.958, 24.666], [9.242, 2.468, 23.195], [8.994, 2.482, 21.047], [5.429, 2.467, 24.72], [2.622, 9.475, 24.671], [6.208, 4.319, 18.992], [1.079, 3.829, 18.651], [7.624, 4.328, 20.579], [-0.171, 9.474, 19.435], [10.242, 2.331, 19.42], [5.336, 0.449, 15.512], [3.803, 9.646, 21.06], [7.547, 0.736, 20.606], [2.577, 4.222, 22.707], [2.627, 5.974, 24.661], [2.624, 2.477, 24.669], [9.244, 5.968, 23.194], [8.85, 5.986, 20.984], [2.24, 1.606, 16.62], [3.7, 5.931, 21.062], [9.24, 9.47, 23.198], [6.575, 0.714, 24.298], [6.468, 9.444, 20.664], [5.433, 5.967, 24.717], [3.994, 5.97, 23.189], [1.63, 6.111, 17.377], [-0.144, 4.218, 22.909], [1.188, 5.892, 20.708], [3.291, 9.719, 16.671], [1.331, 4.221, 24.295], [3.989, 9.471, 23.196], [5.428, 9.467, 24.724], [2.576, 0.728, 22.714], [1.22, 4.606, 17.097], [2.696, 4.259, 16.025], [8.776, 3.812, 18.848], [0.384, 10.05, 17.077], [0.956, 7.994, 19.004], [7.376, 8.366, 17.441], [10.137, 4.615, 16.335], [7.638, 1.601, 16.589], [6.492, 2.533, 20.804], [8.587, 4.093, 12.194], [6.039, 9.542, 17.468], [3.672, 4.256, 19.145], [9.986, 2.066, 17.18], [4.33, 6.138, 17.198], [1.048, 0.699, 19.067], [9.773, 0.65, 14.896], [4.221, 9.605, 14.872], [7.182, 4.348, 15.702], [8.946, 0.679, 19.159], [6.631, 5.797, 15.11], [2.216, 0.267, 17.444], [7.524, 6.05, 13.646], [8.329, 9.447, 16.516], [3.503, 5.77, 15.833], [6.051, 0.996, 16.978], [4.765, 9.803, 13.164], [6.354, 6.008, 20.832], [9.518, 0.426, 16.428]]}, "run_times": ["melt and quench of 2 cells with the learned potential PET-MAD, 64 runs (172 atoms): 2,081 to 5,936 s each on 4 vCPUs (AMD EPYC, Intel Xeon).", "r²SCAN relaxation, 128 runs (172 atoms): 104 to 733 s each on 16 vCPUs (AMD EPYC, Intel Xeon).", "HSE06 single point, 4 runs (172 atoms): 557 to 805 s each on 16 vCPUs (AMD EPYC)."]}